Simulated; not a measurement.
{"formula": "Zr4Co7Ge6", "space_group": "Im-3m", "property": "phonon-limited electrical resistivity", "method": {"name": "An attempt at harmonic phonons and their coupling to the electrons by linear response in r²SCAN, without spin–orbit coupling, and then at the Boltzmann equation, whose result our own script scales to the converged plasma energy", "program": "dft", "known_error": "In our tests it gave 0.35 to 1.6 times the measured resistivities of 37 compounds, and typically 0.85 times."}, "notes": ["The remaining notes are on the crystal's structure and ground state.", "r²SCAN can give a metal moments that are too large, or that the real one lacks, and can choose the wrong order."], "caution": "Some of these results are doubtful; see the notes after them.", "values": {"resistivity_300K_microohm_cm": null}, "structure": {"cell": {"a": 7.852}, "sites": [["Zr", "8c", 0.25, 0.25, 0.25], ["Co", "2a", 0, 0, 0], ["Co", "12d", 0.25, 0, 0.5], ["Ge", "12e", 0.3171, 0, 0]], "relaxed_in": "r²SCAN", "starting_structure": "a calculated one from the Materials Project"}, "ground_state": {"method": "r²SCAN", "program": "dft", "energy_above_hull_meV_per_atom": 0, "magnetic_order": "ferrimagnetic"}, "notes_on_the_results": {"notes": ["No value is given. The ground state has moments, which a run in PBEsol didn't keep, and this calculation is of the crystal without them.", "The run's numbers follow all the same. They may be far off.", "The DFT code relaxed the crystal again in r²SCAN, where its volume is 1.0% smaller. Linear response gave its harmonic phonons and their coupling to the electrons, on a mesh that stands for a supercell 14 Å wide. The electrons' smearing of 0.4 eV, with which the phonons were calculated, can hide a weak charge-density wave. For the sums over the Fermi surface, the phonons and their coupling were interpolated onto a much denser mesh.", "By the Boltzmann equation, phonons give a perfect crystal 147 μΩ cm at 300 K.", "Carriers, in r²SCAN: a plasma energy of 1.60 eV, 0.59 states per eV per atom at the Fermi level, and a root mean square speed of 0.15 × 10⁶ m/s. The density of states is averaged over much less than 0.1 eV, and a mean over that range differs from it.", "Scattering: λ = 0.31, and λ_tr = 0.35 with each collision counted by how much it turns the current. Half of λ_tr comes from phonons under 23.3 meV. The lifetime, by Drude's formula, is 13.0 fs.", "In μΩ cm, the resistivity is 1207 λ_tr over the square of the plasma energy in eV, times 0.93 for how fully 300 K excites the phonons, and times 0.96 for the rest: the current favours the states that scatter least, and the bands change within kT of the Fermi level. With only the temperature and the phonons' excitation changed, as in Ziman's formula, it rises by 0.381% per K at 300 K, and falls to 17 μΩ cm at 77 K, where that formula errs high. Half of the resistivity at 77 K comes from phonons under 21.0 meV.", "The mean free path, weighted by the current, is 2.37 nm. That is so short that a real crystal's resistivity would begin to saturate, below this value. A square wire 8 nm wide along an edge of the cubic cell would have 181 μΩ cm, if its walls scatter every electron diffusely. Wires in other directions may differ: in our two tests on cubic metals, they gave up to 7% more in NiAl, and about twice as much in ReO₃.", "By Drude's formula, the resistivity is scaled from the plasma energy on the Fermi surface's mesh to the converged one. The mean free path isn't scaled, and its change with the mesh isn't given. With an eighth of the points on the mesh for the Fermi surface, the resistivity comes out within 1%, and the wire's differs by under 1%. The full mesh's density of states is within 3% of the converged one. The phonons' own mesh wasn't refined.", "The remaining notes are on the crystal's structure and ground state.", "A non-collinear magnetic order, of which none was calculated, is likely to be lower.", "In its magnetic order, a distortion strains the crystal by up to 0.4% and shifts atoms by up to 0.02 Å, which is averaged out in the structure that is given."]}, "run_times": {"this_property": ["r²SCAN single point, 2 runs (17 atoms): 10 s (32 k-points) and 24 s (8×8×8 k-mesh) on 4 vCPUs (AMD EPYC).", "r²SCAN relaxation (17 atoms, 6×6×6 k-mesh, 4 steps): 11 s on 16 vCPUs (AMD EPYC).", "r²SCAN DFPT electron–phonon coupling with its ground state, Boltzmann resistivity and Eliashberg equations (17 atoms, 4×4×4 k-mesh, 2×2×2 q-mesh, 12×12×12 fine k- and q-mesh): 77 min on 60 vCPUs (AMD EPYC).", "Together these used 78 vCPU-hours."]}}